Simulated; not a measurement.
{"formula": "CuPS3", "space_group": "C2/m", "property": "Bader charges", "method": {"name": "r²SCAN+rVV10, with Bader's analysis of the density", "program": "our DFT code", "known_error": "In our tests on over 100 crystals, our DFT code's and VASP's mean charges of an element differed by 0.01 e in the median, and by about 0.3 e at most, in perchlorates, where our DFT code's match a calculation with all the electrons."}, "notes": ["A Bader charge is not an oxidation state: in a salt it's usually smaller, and in an alloy it also counts how the atoms share the space.", "Our own script averages the atoms' charges, and gives any maximum of the density on a bond between two like atoms of a non-metal or metalloid to those atoms.", "Electrons between the atoms, as in an electride, count as an atom's unless the density has a maximum there.", "The remaining notes are on the crystal's structure and ground state.", "r²SCAN+rVV10 can give a metal moments that are too large, or that the real one lacks, and can choose the wrong order."], "caution": "The crystal's structure or ground state is in some doubt; see the notes after the results.", "structure": {"cell": {"a": 5.846, "b": 10.134, "c": 6.664, "beta": 106.95}, "sites": [["Cu", "4g", 0, 0.167, 0], ["P", "4i", 0.4421, 0, 0.8283], ["S", "4i", 0.2443, 0, 0.244], ["S", "8j", 0.2503, 0.3314, 0.2443]], "relaxed_in": "r²SCAN+rVV10", "starting_structure": "a calculated one from the Open Quantum Materials Database"}, "values": {"mean_charges_e": {"Cu": 0.74, "P": 1.33, "S": -0.69}, "mean_basin_volumes_Å3": {"Cu": 11.1, "P": 10.6, "S": 24.3}}, "ground_state": {"method": "r²SCAN+rVV10", "program": "our DFT code", "energy_above_hull_meV_per_atom": 58, "magnetic_order": "ferromagnetic", "kind_of_order_is_decided_in_this_method": false}, "notes_on_the_results": {"notes": ["The remaining notes are on the crystal's structure and ground state.", "The crystal lies 58 meV per atom above another structure of this formula, one from the Materials Project in space group P4_2/mnm.", "The magnetic order is undecided, since the lowest states are too close to rank with confidence."]}, "run_times": {"this_property": ["Our DFT code, r²SCAN+rVV10 single point with Bader charges (10 atoms, 480 k-points, spin-polarised): 69 s on 16 vCPUs (Intel Xeon)."]}}